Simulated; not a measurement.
{"film": "amorphous In–Ga–Zn oxide (In:Ga:Zn = 10:1:1)", "defect": "an oxygen vacancy", "method": "Plane-wave PAW DFT in VASP 6.6.1, with the potentials In_d, Ga_d_GW, Zn, O and H, at 450 eV, in a periodic amorphous cell of about 72 metal atoms, made self-consistent at the one k-point (¼, ¼, ¼). Each run begins with a rough one in PBEsol, which in a charged cell gives a BRMIX warning, as it starts from neutral atoms. Every run is a single point at a structure that r²SCAN relaxed in our DFT code, in a cell that a learned potential had quenched. A defect's structure is a minimum from a search about one site. It needn't be the lowest there, nor its charge the stable one. The cell has one defect for about 100 O, and a uniform background cancels any charge. Its O are matched to the perfect film's by the least movement, which also names any vacant site, and a distance from the defect is from the nearest of that site and its H. The O K edge is the absorption of X-rays by one O's 1s electron, in the dipole approximation, as the mean of three polarisations. The cell is made self-consistent, without spin, with a whole 1s electron or half of one taken from that O and from the cell, in the meta-GGA r²SCAN or LAK. With that density held, the empty levels are found at four special k-points. A line's energy is its level, plus the cost in total energy of the whole hole in the same functional, plus one constant for each method, which puts crystalline ZnO's highest peak at 537.6 eV, the median of seven published spectra, which span 1.1 eV. Lines are Gaussians, 1 eV wide at half height, and there are no vibrations or excitations of a second electron. Everything is for 528 to 548 eV. The edge is where the cross-section first reaches 0.25 Mb, the mean energy is weighted by it, and a peak is a maximum that stands out by 3% of the highest. An initial-state shift is the depth of r²SCAN's 1s level with no hole, less the mean in the perfect cell. For that, the levels of the half of the atoms that lie furthest from the defect are aligned with the perfect cell's. The O is the hydroxyl's, or at a vacancy the one within 4 Å whose level the vacancy changes most, up or down. It's compared with the O at the same site of the perfect film. A film's spectrum would be the mean over all its O. The initial-state shifts aren't corrected for the charged defect's periodic images or background. In, Ga and Zn count as bonded to O within 2.65, 2.35 and 2.5 Å, and to H within 2.45, 2.2 and 2.25, and H to O within 1.3.", "film's_making": "The film is modelled by 7 cubic, periodic and stoichiometric cells of 177 atoms, with no surface and no hydrogen of their own. A learned potential cooled each from a melt, at 30 K/ps from 1,900 to 700 K, at no pressure. Most compositions were cooled more slowly, but those like this one then tend to crystallise. 1 more of this film's cells was dropped for beginning to crystallise. r²SCAN relaxed the cells to zero pressure, though a cube keeps a shear stress of about 1 GPa, and aged them: it put a vacancy (neutral, and +2) or a proton at each O, or a hydride beside each metal atom, relaxed, undid that and relaxed again, and kept any form that was over 0.04 eV lower with no O–O or metal–metal bond. A wider search can still find lower ones. A sputtered or ALD film isn't made so, and its structure may differ.", "known_errors": "At three sites in r²SCAN with a whole hole, a 3×3×3 mesh in place of the four k-points changed the cross-section by 1% on average, and moved the edge and peaks by at most 0.1 eV, though a faint peak can come or go. No larger cell was tried, and no second code has repeated a spectrum.", "lab_check": "Six measured peaks of crystalline β-Ga₂O₃, In₂O₃ and Mg(OH)₂ were compared with our nearest ones. On the scale that we had fixed beforehand, from the highest peaks of ZnO and MgO, r²SCAN's with a whole hole were 1.0 eV off on average, or 30% of the peaks' spacing, which misses our bar of 15%. That matched different peaks of MgO, so after seeing the spectra we set the scale here on ZnO alone. On it the miss is 0.5 eV (15%) with a whole hole in either functional, which is no fresh test. Half a hole does as well on the oxides, but gives no separate first peak in the hydroxide. The heights weren't checked, and we found no measured spectrum of a film like these or of a defect.", "series": "O K edges: oxygen vacancies in amorphous In–Ga–Zn oxide (In:Ga:Zn = 10:1:1)", "cell": {"name": "cell 1, site 137", "atoms_with_no_defect": "In60 Ga6 Zn6 O105", "side_Å": 13.34, "film's_density_g/cm³": 6.57}, "charge": "+2", "metals_about_the_vacant_site_in_the_perfect_film": "In3Zn", "atoms_within_4_Å_of_the_defect_or_described_below,_by_their_numbers_in_this_cell,_xyz_in_Å": "the vacant site: 0.00 0.00 0.00; O 115: -1.33 1.66 -0.88; In 31: -1.83 1.23 1.07; O 136: -1.58 -0.77 1.74; In 55: 0.26 -1.67 1.85; In 5: 2.39 0.88 0.63; Zn 67: -1.37 0.44 -2.33; O 175: 2.45 -0.16 -1.21; O 105: 2.12 -0.98 1.46; O 169: 0.58 -2.93 0.00; O 73: 1.56 2.64 -0.14; O 131: -0.25 2.34 2.04; In 4: 1.89 -2.18 -1.56; O 167: 0.12 -0.27 -3.36; In 12: -0.09 3.22 -1.42; O 92: -3.07 -0.61 -2.06; In 40: 2.07 0.73 -3.06; O 86: 0.21 -0.44 3.84; O 111: -3.78 0.56 0.73", "O": "atom 86", "is": "the most changed O within 4 Å", "neighbours_(and_how_many_O_each_metal_has)": "In at 2.15 Å (6 O), In at 2.22 Å (6 O), In at 2.26 Å (6 O), In at 2.34 Å (5 O)", "from_the_defect_Å": 3.87, "in_the_perfect_film": "In at 2.14 Å (6 O), In at 2.17 Å (6 O), In at 2.20 Å (6 O)", "moved_from_there_Å": 0.13, "initial-state_shift_in_r²SCAN_eV": 0.18, "of_which_the_change_from_the_perfect_film_eV": 0.42, "absorption_in_the_perfect_film": {"cross-section_in_Mb_at_every_0.5_eV_from_528_eV": {"r²SCAN, whole hole": "0.00 0.00 0.00 0.00 0.02 0.05 0.12 0.24 0.49 0.88 1.20 1.16 0.80 0.53 0.57 0.67 0.75 0.79 0.79 0.80 0.76 0.67 0.59 0.50 0.39 0.30 0.26 0.26 0.27 0.25 0.24 0.24 0.25 0.29 0.32 0.35 0.38 0.36 0.33 0.34 0.37", "r²SCAN, half a hole": "0.00 0.00 0.01 0.02 0.05 0.10 0.16 0.28 0.50 0.87 1.22 1.20 0.87 0.69 0.73 0.80 0.87 0.93 0.96 1.02 1.00 0.92 0.82 0.67 0.50 0.39 0.36 0.35 0.32 0.29 0.27 0.29 0.31 0.33 0.36 0.41 0.40 0.36 0.36 0.39 0.38", "LAK, whole hole": "0.00 0.00 0.00 0.00 0.02 0.06 0.12 0.24 0.49 0.87 1.19 1.17 0.81 0.54 0.57 0.66 0.72 0.76 0.76 0.77 0.72 0.63 0.56 0.47 0.37 0.30 0.26 0.25 0.27 0.26 0.25 0.24 0.26 0.29 0.32 0.35 0.38 0.36 0.33 0.33 0.36"}, "peaks_in_eV_(and_Mb)": {"r²SCAN, whole hole": "533.2 (1.24), 537.5 (0.80), 546.0 (0.38)", "r²SCAN, half a hole": "533.2 (1.26), 537.6 (1.02), 545.6 (0.41)", "LAK, whole hole": "533.2 (1.24), 537.4 (0.77), 546.0 (0.38)"}, "edge_eV": {"r²SCAN, whole hole": 531.53, "r²SCAN, half a hole": 531.4, "LAK, whole hole": 531.53}, "mean_energy_eV": {"r²SCAN, whole hole": 537.88, "r²SCAN, half a hole": 537.94, "LAK, whole hole": 537.87}}, "absorption_with_the_defect": {"cross-section_in_Mb_at_every_0.5_eV_from_528_eV": {"r²SCAN, whole hole": "0.00 0.00 0.00 0.00 0.01 0.03 0.09 0.22 0.47 0.84 1.21 1.27 1.02 0.69 0.52 0.57 0.64 0.70 0.72 0.75 0.78 0.74 0.66 0.56 0.45 0.36 0.30 0.28 0.27 0.27 0.25 0.22 0.21 0.24 0.30 0.35 0.37 0.37 0.36 0.35 0.33", "r²SCAN, half a hole": "0.00 0.00 0.00 0.01 0.03 0.08 0.16 0.28 0.48 0.80 1.17 1.34 1.18 0.84 0.70 0.70 0.77 0.85 0.88 0.94 0.99 0.97 0.88 0.74 0.60 0.46 0.40 0.37 0.35 0.32 0.26 0.24 0.26 0.31 0.36 0.39 0.39 0.39 0.38 0.37 0.35", "LAK, whole hole": "0.00 0.00 0.00 0.00 0.01 0.03 0.10 0.23 0.47 0.83 1.18 1.26 1.03 0.69 0.53 0.57 0.61 0.66 0.68 0.72 0.75 0.70 0.62 0.53 0.43 0.36 0.30 0.27 0.27 0.27 0.25 0.22 0.21 0.24 0.29 0.34 0.37 0.37 0.35 0.34 0.32"}, "peaks_in_eV_(and_Mb)": {"r²SCAN, whole hole": "533.3 (1.30), 538.0 (0.78), 546.2 (0.38)", "r²SCAN, half a hole": "533.5 (1.34), 538.1 (0.99), 545.9 (0.40)", "LAK, whole hole": "533.3 (1.28), 537.9 (0.75), 546.2 (0.37)"}, "edge_eV": {"r²SCAN, whole hole": 531.58, "r²SCAN, half a hole": 531.41, "LAK, whole hole": 531.57}, "mean_energy_eV": {"r²SCAN, whole hole": 537.88, "r²SCAN, half a hole": 537.93, "LAK, whole hole": 537.86}}, "change_from_the_perfect_film_eV": {"edge": {"r²SCAN, whole hole": 0.06, "r²SCAN, half a hole": 0.02, "LAK, whole hole": 0.03}, "mean energy": {"r²SCAN, whole hole": -0.01, "r²SCAN, half a hole": -0.01, "LAK, whole hole": -0.01}}, "run_times": ["r²SCAN ground state, with core levels and field gradients, in VASP, 2 runs (176 to 177 atoms): 693 to 739 s each on 16 vCPUs (AMD EPYC).", "r²SCAN single point with a core hole, and its absorption at that density, in VASP, 2 runs (176 to 177 atoms): 2,459 to 2,709 s each on 16 vCPUs (AMD EPYC).", "r²SCAN single point with half a core hole, and its absorption at that density, in VASP, 2 runs (176 to 177 atoms): 2,362 to 2,659 s each on 16 vCPUs (AMD EPYC, Intel Xeon).", "LAK single point with a core hole, and its absorption at that density, in VASP, 2 runs (176 to 177 atoms): 2,516 to 3,642 s each on 16 vCPUs (AMD EPYC, Intel Xeon).", "LAK ground state, with core levels and field gradients, in VASP, 2 runs (176 to 177 atoms): 750 to 907 s each on 16 vCPUs (Intel Xeon)."]}